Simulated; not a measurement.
{"formula": "BaPt4Ge12", "space_group": "Im-3", "property": "electric field gradients and quadrupole couplings", "method": {"name": "r²SCAN", "program": "dft", "known_error": "These runs use's own PAW data, which differ from the ground state's."}, "notes": ["The gradients are for atoms at rest. Vzz is the tensor's principal value of largest size. A coupling is the size of eQVzz/h, for the isotope's tabulated quadrupole moment Q (Stone, IAEA, INDC(NDS)-0833, 2021).", "Spin–orbit coupling is left out, which can move the gradients at and beside Pt. In our tests it moved some heavy elements' by next to nothing, and Bi's in Bi₂Se₃ by over half.", "We haven't compared a gradient at Pt with measurement, so the known error doesn't cover it."], "caution": "Some of these results are doubtful; see the notes after them.", "values": {"sites": {"Ba": {"Vzz_1e21_V_per_m2": 0.0}, "Pt": {"Vzz_1e21_V_per_m2": 4.07, "asymmetry": 0.0, "Vzz_axis": "along ⟨111⟩"}, "Ge": {"Vzz_1e21_V_per_m2": 6.74, "asymmetry": 0.21, "isotope": "73Ge", "quadrupole_coupling_size_MHz": 32.0, "highest_NQR_line_MHz": 5.31}}}, "structure": {"cell": {"a": 8.717}, "sites": [["Ba", "2a", 0, 0, 0], ["Pt", "8c", 0.25, 0.25, 0.25], ["Ge", "24g", 0, 0.1518, 0.3566]], "relaxed_in": "r²SCAN", "starting_structure": "a calculated one from the Materials Project"}, "ground_state": {"method": "r²SCAN", "program": "dft", "energy_above_hull_meV_per_atom": 11, "magnetic_order": "none"}, "notes_on_the_results": {"notes": ["At Pt, a coarser mesh of k-points changes the gradient by 7%.", "Among the atoms of Pt, Vzz lies along 4 different directions.", "By Löwdin's projections in the DFT code, Pt's d orbitals hold 8.92 electrons, and dxy + dx²−y² − (dxz + dyz)/2 − dz² is −0.08, with z along the axis of Vzz. These counts move charge from anions to cations, so they compare only between sites with like neighbours, and to about 0.03 electron. A positive imbalance makes Vzz more positive, but uneven p orbitals, which aren't counted, often outweigh it.", "The gradient at Pt is what is left of large parts that cancel.", "At Ge, a coarser mesh of k-points may change the gradient by up to a quarter, or by 0.04 × 10²¹ V/m² where it is small."]}, "run_times": {"this_property": ["r²SCAN single point with electric field gradients (17 atoms, 9×9×9 k-mesh): 32 s on 4 vCPUs (Intel Xeon).", "r²SCAN single point with electric field gradients on a coarser k-mesh as a check (17 atoms, 256 k-points): 51 s on 4 vCPUs (Intel Xeon).", "r²SCAN single point (17 atoms, 256 k-points): 30 s on 4 vCPUs (AMD EPYC).", "Together these used 7.5 vCPU-minutes."]}}